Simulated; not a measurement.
{"material": "amorphous Sb₂₀Se₈₀", "family": "selector and phase-change alloys", "design": {"base": "Se", "second": "Sb", "second_percent": 20, "third": null, "third_percent": 0, "fourth": null, "fourth_percent": 0}, "nominal_atomic_percent": {"Sb": 20.0, "Se": 80.0}, "method": "One cell of this glass. A learned potential (a NEP) made a melt of about 100 atoms at 1400 K. The DFT code then cooled it on r²SCAN+rVV10's own forces, from 1200 to 300 K at 14 K/ps under 0.3 GPa, at Γ, with large-core PAW datasets, a cutoff of 300 eV, a smearing of 0.15 eV, steps of 10 fs and a loose convergence of the electrons. It then relaxed the atoms and the volume at 0 K, with its usual datasets. One cell's values scatter about the glass's. The load was chosen to bring six trial glasses near their measured densities when a learned potential cooled them. So fast a quench leaves more disorder than a real glass has, and the composition may really crystallise or unmix. The DFT code calculated the cells in r²SCAN+rVV10 at Γ, without spin. A cell counts as relaxed if no force is over 0.15 eV/Å. A learned potential proposes how the ions follow a strain or a field, and directions in which it slides are pinned. That can leave one cell's modulus a fifth too high. The moduli are Voigt's averages, an upper bound. Neighbours are counted within 0.4 Å of the sum of their covalent radii but not across four-membered rings, and their means are over the atoms. The mean bond length averages each kind of bond's median. The formation energy is from the elements' crystals, in the same build and at the same cutoff but on their own k-meshes, with no correction. The electrons' responses are plain r²SCAN's. ε∞ and the Born charges are by perturbation theory, on a shifted 2×2×2 mesh. The spectrum is the DFT code's, of independent electrons on a 2×2×2 mesh, with the empty bands raised by HSE06's shift. Tauc's line is fitted where α is 100,000 to 400,000 per cm. The index is at 1550 nm, from that spectrum alone. The index leaves out the defects' absorption, below the Tauc gap or under 0.25 eV in r²SCAN. From that cut up to the foot of the range of Tauc's fit, or to 0.2 eV above the cut if that is higher, ε₂ is capped by a curve of Tauc's form, (1 − cut/E)², which is scaled to meet the spectrum there, so that ε₂ falls to zero with no step. That shape is a choice. The cut, and the share of ε₂ that the cap keeps, are the whole glass's. A nearly gapless cell's index can be a fifth from the others'. In plain r²SCAN this cell's gap is 1.21 eV at Γ, but 1.12 eV on the spectrum's mesh, so a gap at Γ overstates its band gap.", "check_against_measurements": "None of these values has been checked against measurements.", "atoms_in_the_cell": {"Sb": 20, "Se": 80}, "density_g_per_cm3": 4.6, "youngs_modulus_gpa": null, "mean_coordination": 2.26, "mean_bond_length_angstrom": 2.512, "formation_energy_ev_per_atom": -0.045, "static_dielectric_constant": 13.972, "refractive_index": 2.833, "tauc_gap_ev": 1.621, "bulk_modulus_gpa": null, "shear_modulus_gpa": null, "electronic_dielectric_constant": 8.15, "hse06_gap_between_levels_at_gamma_ev": 1.69, "failures": [], "structure_relaxed_by_dft": {"cubic_cell_side_angstrom": 14.674, "positions_angstrom": {"Sb": [[14.445, 0.386, 13.796], [12.071, 9.765, 10.955], [11.548, 0.88, 6.026], [9.93, 1.007, 1.218], [9.069, 12.502, 10.539], [9.872, 9.451, 7.781], [11.907, 6.318, 8.683], [7.866, 1.687, 8.754], [9.825, 12.666, 3.781], [7.945, 2.264, 12.44], [13.702, 13.386, 3.077], [6.468, 11.428, 6.781], [5.497, 2.474, 1.303], [5.734, 6.146, 14.548], [13.549, 13.423, 9.466], [0.838, 5.934, 5.176], [1.309, 2.418, 10.294], [3.936, 14.397, 8.013], [9.232, 7.197, 12.587], [2.834, 11.69, 5.02]], "Se": [[7.86, 8.92, 14.016], [5.128, 6.592, 9.041], [1.327, 1.936, 0.416], [3.065, 11.698, 1.243], [0.545, 10.415, 5.321], [7.208, 0.272, 10.854], [6.27, 12.466, 4.262], [12.123, 12.483, 4.98], [4.806, 3.168, 10.877], [13.946, 2.111, 11.934], [9.361, 9.81, 10.429], [5.877, 9.956, 10.915], [6.329, 0.509, 14.429], [10.535, 3.285, 6.574], [13.688, 4.108, 5.157], [6.424, 14.026, 7.053], [4.355, 5.625, 3.464], [0.701, 11.461, 12.454], [12.032, 12.258, 11.498], [0.394, 10.2, 3.014], [8.444, 5.53, 7.784], [8.357, 12.441, 13.064], [0.047, 7.144, 1.182], [6.555, 11.844, 9.67], [12.715, 1.713, 0.682], [3.251, 11.852, 7.562], [8.911, 6.377, 5.615], [9.159, 11.754, 6.863], [12.129, 3.797, 8.281], [9.02, 3.42, 10.304], [3.239, 0.587, 0.331], [12.891, 6.689, 2.594], [0.7, 7.878, 12.369], [5.403, 2.783, 8.625], [4.064, 8.55, 8.4], [0.907, 0.599, 8.544], [7.21, 5.554, 12.497], [11.405, 4.584, 12.262], [13.499, 1.298, 2.88], [12.391, 9.938, 8.343], [3.761, 10.864, 11.396], [5.066, 11.564, 0.023], [8.625, 4.012, 3.229], [1.669, 1.337, 5.035], [4.39, 7.362, 12.616], [3.232, 13.832, 2.237], [0.531, 9.73, 10.826], [13.078, 5.718, 10.956], [5.743, 5.217, 5.309], [11.97, 5.28, 14.407], [7.4, 7.219, 9.05], [3.118, 8.014, 6.298], [9.343, 0.394, 4.76], [1.092, 5.409, 7.734], [3.836, 0.557, 5.53], [12.927, 4.366, 2.93], [11.069, 13.294, 1.484], [10.119, 1.097, 13.295], [10.656, 14.441, 8.259], [7.545, 14.429, 1.582], [4.176, 9.391, 4.723], [4.287, 4.016, 14.264], [10.28, 6.942, 0.232], [3.407, 1.365, 11.474], [7.796, 9.006, 3.899], [0.38, 14.058, 5.349], [12.043, 0.817, 9.937], [11.484, 9.026, 5.184], [1.634, 8.186, 2.552], [9.45, 10.664, 14.088], [1.068, 13.239, 10.925], [14.335, 7.267, 8.055], [6.965, 3.284, 4.676], [6.792, 10.724, 2.713], [10.125, 9.194, 3.273], [11.255, 6.628, 5.498], [7.764, 3.87, 0.983], [2.519, 8.314, 13.724], [2.446, 4.32, 3.876], [4.474, 12.654, 12.716]]}}, "notes_on_the_results": {"why_null": "Values of youngs_modulus_gpa, bulk_modulus_gpa and shear_modulus_gpa that aren't known to be sound are left out."}, "run_times": ["melt and quench on a learned NEP in LAMMPS, and an anneal on PET-MAD-S 1.6, of which only 4 hot melts are used here, 6 runs (100 atoms): 1,118 to 1,157 s each on 4 vCPUs (AMD EPYC).", "r²SCAN+rVV10 dynamics in the DFT code, for one of a quench's four stages, 15 runs (100 atoms): 151 to 247 s each on one H200.", "r²SCAN+rVV10 relaxation, 4 runs (100 atoms): 155 to 391 s each on 8 vCPUs (AMD EPYC, Intel Xeon).", "r²SCAN optical spectrum and HSE06 levels in the DFT code, 4 runs (100 atoms): 187 to 225 s each on 16 vCPUs (AMD EPYC, Intel Xeon).", "r²SCAN+rVV10 dynamics in the DFT code, for one of a quench's four stages (100 atoms): 180 s on one H100.", "r²SCAN+rVV10 elastic constants in the DFT code, with the ions' moves proposed by the learned potential PET-MAD-S 1.6, 4 runs (100 atoms): 262 to 551 s each on 16 vCPUs (AMD EPYC, Intel Xeon).", "r²SCAN response to a field in the DFT code, 4 runs (100 atoms): 523 to 1,257 s each on 16 vCPUs (Intel Xeon).", "r²SCAN+rVV10 force constants in the DFT code, along moves proposed by the learned potential PET-MAD-S 1.6, 4 runs (100 atoms): 119 to 632 s each on 16 vCPUs (Intel Xeon)."]}